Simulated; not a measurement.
{"formula": "Mg5TeSe4", "space_group": "P3m1", "property": "electronic permittivity and Born charges", "method": {"name": "HSE06 perturbation theory, with the ions held, on the structure from r²SCAN+rVV10", "program": "dft", "known_error": "In our tests of HSE06 on 19 crystals without moments, the electronic permittivity was typically 2% from the measured one, and at worst 35% too low."}, "notes": ["The indices and the reflectance, at normal incidence, hold well below the gap and above the vibrations, and the polarisability is by Clausius and Mossotti's relation. A single permittivity is a mean over directions, and the single index and the reflectance follow from the mean electronic permittivity. The principal indices are listed lowest first, and the birefringence is their spread.", "Tensors have x along a and y in the plane of a and b, and a Born tensor is that of the atom at its site's listed position, with a row for each direction of the field. An element's sites are numbered in the structure's order.", "The structure's stability wasn't tested in HSE06.", "The values leave out spin–orbit coupling.", "The remaining notes are on the crystal's structure and ground state.", "The gap in r²SCAN+rVV10 is typically 20 to 30% too narrow, by our tests.", "With spin–orbit coupling a gap in r²SCAN+rVV10 is usually too narrow, so it needn't be nearer the real one than the gap without."], "caution": "Some of these results are doubtful; see the notes after them.", "structure": {"cell": {"a": 4.278, "c": 34.591}, "sites": [["Mg", "1a", 0, 0, 0], ["Mg", "1a", 0, 0, 0.1933], ["Mg", "1a", 0, 0, 0.3869], ["Mg", "1a", 0, 0, 0.5804], ["Mg", "1a", 0, 0, 0.7903], ["Mg", "1b", "1/3", "2/3", 0.0966], ["Mg", "1b", "1/3", "2/3", 0.2901], ["Mg", "1b", "1/3", "2/3", 0.4836], ["Mg", "1b", "1/3", "2/3", 0.6771], ["Mg", "1b", "1/3", "2/3", 0.8869], ["Te", "1a", 0, 0, 0.7096], ["Te", "1a", 0, 0, 0.9193], ["Se", "1a", 0, 0, 0.119], ["Se", "1a", 0, 0, 0.3125], ["Se", "1a", 0, 0, 0.506], ["Se", "1b", "1/3", "2/3", 0.0222], ["Se", "1b", "1/3", "2/3", 0.2157], ["Se", "1b", "1/3", "2/3", 0.4093], ["Se", "1b", "1/3", "2/3", 0.6028], ["Se", "1b", "1/3", "2/3", 0.8125]], "relaxed_in": "r²SCAN+rVV10", "starting_structure": "a calculated one from the Alexandria database"}, "values": {"electronic_permittivity": 4.42, "refractive_index": 2.1, "principal_refractive_indices": [2.093, 2.093, 2.122], "birefringence": 0.029, "reflectance_below_the_gap": 0.126, "electronic_polarisability_Å3_per_formula_unit": 34.9, "electronic_permittivity_tensor": [[4.38, 0, 0], [0, 4.38, 0], [0, 0, 4.5]], "born_charges_e": [{"site": "Mg1", "mean": 1.95, "tensor": [[1.89, 0, 0], [0, 1.89, 0], [0, 0, 2.06]]}, {"site": "Mg2", "mean": 1.96, "tensor": [[1.91, 0, 0], [0, 1.91, 0], [0, 0, 2.05]]}, {"site": "Mg3", "mean": 1.96, "tensor": [[1.91, 0, 0], [0, 1.91, 0], [0, 0, 2.05]]}, {"site": "Mg4", "mean": 1.95, "tensor": [[1.91, 0, 0], [0, 1.91, 0], [0, 0, 2.01]]}, {"site": "Mg5", "mean": 1.93, "tensor": [[1.89, 0, 0], [0, 1.89, 0], [0, 0, 2.03]]}, {"site": "Mg6", "mean": 1.95, "tensor": [[1.91, 0, 0], [0, 1.91, 0], [0, 0, 2.03]]}, {"site": "Mg7", "mean": 1.96, "tensor": [[1.91, 0, 0], [0, 1.91, 0], [0, 0, 2.05]]}, {"site": "Mg8", "mean": 1.96, "tensor": [[1.91, 0, 0], [0, 1.91, 0], [0, 0, 2.05]]}, {"site": "Mg9", "mean": 1.79, "tensor": [[1.8, 0, 0], [0, 1.8, 0], [0, 0, 1.78]]}, {"site": "Mg10", "mean": 1.79, "tensor": [[1.8, 0, 0], [0, 1.8, 0], [0, 0, 1.77]]}, {"site": "Te1", "mean": -1.77, "tensor": [[-1.75, 0, 0], [0, -1.75, 0], [0, 0, -1.82]]}, {"site": "Te2", "mean": -1.77, "tensor": [[-1.75, 0, 0], [0, -1.75, 0], [0, 0, -1.82]]}, {"site": "Se1", "mean": -1.96, "tensor": [[-1.91, 0, 0], [0, -1.91, 0], [0, 0, -2.05]]}, {"site": "Se2", "mean": -1.96, "tensor": [[-1.91, 0, 0], [0, -1.91, 0], [0, 0, -2.05]]}, {"site": "Se3", "mean": -1.96, "tensor": [[-1.91, 0, 0], [0, -1.91, 0], [0, 0, -2.05]]}, {"site": "Se4", "mean": -1.95, "tensor": [[-1.93, 0, 0], [0, -1.93, 0], [0, 0, -1.99]]}, {"site": "Se5", "mean": -1.96, "tensor": [[-1.91, 0, 0], [0, -1.91, 0], [0, 0, -2.05]]}, {"site": "Se6", "mean": -1.96, "tensor": [[-1.91, 0, 0], [0, -1.91, 0], [0, 0, -2.05]]}, {"site": "Se7", "mean": -1.96, "tensor": [[-1.92, 0, 0], [0, -1.92, 0], [0, 0, -2.03]]}, {"site": "Se8", "mean": -1.95, "tensor": [[-1.94, 0, 0], [0, -1.94, 0], [0, 0, -1.97]]}]}, "ground_state": {"method": "r²SCAN+rVV10", "program": "dft", "energy_above_hull_meV_per_atom": 31, "magnetic_order": "none"}, "notes_on_the_results": {"notes": ["Those differ slightly, which adds to the error of any difference between the runs, and can by itself fail a check.", "The field's k-mesh was a little too coarse. So HSE06's response is corrected by two thirds of the change that r²SCAN shows from that mesh to a converged one, since HSE06's electronic permittivity changed by about that share in our tests. Uncorrected, the mean electronic permittivity is 4.36."]}, "run_times": {"this_property": ["HSE06 single point (20 atoms, 16 k-points): 29 s on 16 vCPUs (AMD EPYC).", "HSE06 DFPT permittivity and Born charges with their ground state (20 atoms, 16 k-points): 11 min on 32 vCPUs (Intel Xeon).", "r²SCAN DFPT permittivity and Born charges with their ground state (20 atoms, 16 k-points): 90 s on 16 vCPUs (AMD EPYC).", "r²SCAN DFPT permittivity and Born charges with their ground state (20 atoms, 49 k-points, further k-points of its own for the field's response): 72 s on 16 vCPUs (AMD EPYC).", "Together these used 6.6 vCPU-hours."]}}